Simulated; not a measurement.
{"formula": "LiRu2(P2O7)2", "space_group": "P-1", "property": "electric field gradients and quadrupole couplings", "method": {"name": "r²SCAN", "program": "dft", "known_error": "In our tests on 74 crystals, none a known magnet or with a U, 83 quadrupole couplings lay typically 10% from the measured ones, but small ones can be far off, and in four salts with nearly degenerate d orbitals Fe's Mössbauer splittings were mostly 1.6 to 3 times too large."}, "notes": ["The gradients are for atoms at rest. Vzz is the tensor's principal value of largest size. A coupling is the size of eQVzz/h, for the isotope's tabulated quadrupole moment Q (Stone, IAEA, INDC(NDS)-0833, 2021). A site's number counts its element's sites in the structure's order.", "The gradients are those of the magnetic state, whose order, uneven filling of the orbitals or slight distortion can give a site a gradient or an asymmetry that the structure's symmetry forbids. Where it makes a site's atoms differ, the largest is given. An NQR line leaves out the hyperfine field of that order, which would split it.", "The remaining notes are on the crystal's structure and ground state.", "Without a U, r²SCAN can turn an insulating oxide or halide with moments into a metal.", "r²SCAN can give a metal moments that are too large, or that the real one lacks, and can choose the wrong order."], "caution": "The crystal's structure or ground state is in some doubt; see the notes after the results.", "structure": {"cell": {"a": 4.796, "b": 6.851, "c": 8.07, "alpha": 91.65, "beta": 92.09, "gamma": 107.19}, "sites": [["Li", "1a", 0, 0, 0], ["Ru", "1b", 0, 0, 0.5], ["Ru", "1e", 0.5, 0.5, 0], ["P", "2i", 0.0298, 0.6419, 0.7637], ["P", "2i", 0.3848, 0.7614, 0.3037], ["O", "2i", 0.1369, 0.8207, 0.6557], ["O", "2i", 0.125, 0.3041, 0.0849], ["O", "2i", 0.186, 0.8992, 0.307], ["O", "2i", 0.1998, 0.5335, 0.3446], ["O", "2i", 0.2818, 0.5596, 0.809], ["O", "2i", 0.377, 0.2003, 0.5593], ["O", "2i", 0.4881, 0.7591, 0.1268]], "relaxed_in": "r²SCAN", "starting_structure": "a calculated one from the Materials Project"}, "values": {"sites": {"Li": {"Vzz_1e21_V_per_m2": -0.27, "asymmetry": 0.29, "Vzz_axis": "towards a neighbouring O", "isotope": "7Li", "quadrupole_coupling_size_MHz": 0.258, "highest_NQR_line_MHz": 0.131}, "Ru1": {"Vzz_1e21_V_per_m2": 14.1, "asymmetry": 0.67, "isotope": "101Ru", "quadrupole_coupling_size_MHz": 157, "highest_NQR_line_MHz": 43.9}, "Ru2": {"Vzz_1e21_V_per_m2": -14.0, "asymmetry": 0.38, "isotope": "101Ru", "quadrupole_coupling_size_MHz": 156, "highest_NQR_line_MHz": 45.6}, "P1": {"Vzz_1e21_V_per_m2": 4.29, "asymmetry": 0.48}, "P2": {"Vzz_1e21_V_per_m2": 5.36, "asymmetry": 0.12}, "O1": {"Vzz_1e21_V_per_m2": 11.0, "asymmetry": 0.3, "isotope": "17O", "quadrupole_coupling_size_MHz": 6.82, "highest_NQR_line_MHz": 2.01}, "O2": {"Vzz_1e21_V_per_m2": 9.19, "asymmetry": 0.78, "isotope": "17O", "quadrupole_coupling_size_MHz": 5.69, "highest_NQR_line_MHz": 1.56}, "O3": {"Vzz_1e21_V_per_m2": 10.2, "asymmetry": 0.4, "isotope": "17O", "quadrupole_coupling_size_MHz": 6.28, "highest_NQR_line_MHz": 1.83}, "O4": {"Vzz_1e21_V_per_m2": 13.3, "asymmetry": 0.45, "isotope": "17O", "quadrupole_coupling_size_MHz": 8.25, "highest_NQR_line_MHz": 2.39}, "O5": {"Vzz_1e21_V_per_m2": 10.7, "asymmetry": 0.14, "isotope": "17O", "quadrupole_coupling_size_MHz": 6.64, "highest_NQR_line_MHz": 1.98}, "O6": {"Vzz_1e21_V_per_m2": 11.0, "asymmetry": 0.23, "isotope": "17O", "quadrupole_coupling_size_MHz": 6.8, "highest_NQR_line_MHz": 2.02}, "O7": {"Vzz_1e21_V_per_m2": 9.71, "asymmetry": 0.58, "isotope": "17O", "quadrupole_coupling_size_MHz": 6.01, "highest_NQR_line_MHz": 1.71}}}, "ground_state": {"method": "r²SCAN", "program": "dft", "energy_above_hull_meV_per_atom": 8, "magnetic_order": "ferromagnetic"}, "notes_on_the_results": {"notes": ["At Ru1, Ru2, P1, P2, O1, O2, O3, O4, O5, O6 and O7, a coarser mesh of k-points may change the gradient by up to a quarter, or by 0.04 × 10²¹ V/m² where it is small.", "The remaining notes are on the crystal's structure and ground state.", "The ground state leaves out spin–orbit coupling, which is strong on Ru, and can change or remove the moments, and with them the order and any gap."]}, "run_times": {"this_property": ["r²SCAN single point with electric field gradients, 2 runs (21 atoms, spin-polarised): 2.2 min (378 k-points) and 4.3 min (780 k-points) on 16 vCPUs (Intel Xeon)."]}}